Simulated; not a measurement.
{"formula": "NaCdZn2F7", "space_group": "Imma", "property": "spin–orbit splittings at the band edges", "method": {"name": "r²SCAN with spin–orbit coupling", "program": "dft", "known_error": "In our tests on 11 semiconductors with no atom heavier than tellurium, r²SCAN's split-off energies were typically 5% under the measured ones (in Carrier and Wei, arXiv:cond-mat/0403409), while its gaps are usually too narrow, and its spin splittings have had only one test against measurement (Sakano et al., arXiv:1205.3005)."}, "notes": ["The bands, and so the gap, were made self-consistent with spin–orbit coupling, with no atom moved.", "The crystal has an inversion, which with time reversal keeps every level twofold, so no band's spins are split.", "The remaining notes are on the crystal's structure and ground state.", "The gap of a halide in r²SCAN is typically 25 to 35% too narrow, by our tests."], "structure": {"cell": {"a": 7.209, "b": 7.341, "c": 10.315}, "sites": [["Na", "4c", 0.25, 0.25, 0.25], ["Cd", "4a", 0, 0, 0], ["Zn", "4b", 0, 0, 0.5], ["Zn", "4d", 0.25, 0.25, 0.75], ["F", "4e", 0, 0.25, 0.1158], ["F", "4e", 0, 0.25, 0.4234], ["F", "4e", 0, 0.25, 0.8361], ["F", "16j", 0.2159, 0.0442, 0.6227]], "relaxed_in": "r²SCAN", "starting_structure": "a calculated one from the Materials Project"}, "values": {"r²SCAN_gap_without_the_coupling_eV": 3.35, "r²SCAN_gap_with_the_coupling_eV": 3.35, "valence_top_at": "Γ", "conduction_bottom_at": "Γ", "valence_spin_splitting_meV": 0, "valence_spin_splitting_coefficient_α_eV_Å": 0, "conduction_spin_splitting_meV": 0, "conduction_spin_splitting_coefficient_α_eV_Å": 0}, "ground_state": {"method": "r²SCAN", "program": "dft", "energy_above_hull_meV_per_atom": 13, "magnetic_order": "none"}, "notes_on_the_results": {"notes": ["Without the coupling, neither edge is a threefold level that lies clear of the other bands, so no split-off energy is given."]}, "run_times": {"this_property": ["r²SCAN+SOC single point with band energies (22 atoms, 45 k-points, with a search for the band edges over many further k-points): 27 s on 16 vCPUs (Intel Xeon)."]}}